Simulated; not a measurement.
{"formula": "RbTi2Br9", "space_group": "P2/c", "property": "point defect", "of": {"defect": "O on Br's site", "site": ["Br", "2f", 0.5, 0.4571, 0.25]}, "method": {"name": "HSE06 supercell at one k-point, with the atoms held where r²SCAN+rVV10 left them after a search in PBEsol, and corrected for its size", "program": "VASP 6.6.1, with our DFT code for the band gap and the permittivities, and pydefect 0.10.1 for the correction", "known_error": "Only two deep acceptors' levels were checked, which were 0.06 and 0.13 eV deeper than measured; it binds localised holes less deeply than our study in r²SCAN, by up to 2 eV in the widest gaps."}, "notes": ["The remaining notes are on the crystal's structure and ground state.", "The gap of a halide in r²SCAN+rVV10 is typically 25 to 35% too narrow, by our tests."], "caution": "Some of these results are doubtful; see the notes after them.", "structure": {"cell": {"a": 9.571, "b": 6.518, "c": 12.564, "beta": 113.09}, "sites": [["Rb", "2e", 0, 0.0856, 0.25], ["Ti", "4g", 0.3233, 0.245, 0.6321], ["Br", "2f", 0.5, 0.4571, 0.25], ["Br", "4g", 0.1067, 0.3985, 0.6534], ["Br", "4g", 0.2036, 0.0782, 0.0553], ["Br", "4g", 0.2944, 0.4022, 0.4541], ["Br", "4g", 0.4112, 0.0904, 0.8443]], "relaxed_in": "r²SCAN+rVV10", "starting_structure": "a guess, made by putting other elements into another crystal's structure, and relaxing or resizing it with learned potentials"}, "values": {"stable_charges": null, "transition_levels": null}, "ground_state": {"method": "r²SCAN+rVV10", "program": "our DFT code", "energy_above_hull_meV_per_atom": 5, "magnetic_order": "none"}, "notes_on_the_results": {"notes": ["Charges from +1 to −1 were calculated, in a supercell of 48 atoms whose images lie 11.6 Å apart. There, at one mean-value k-point, away from Γ, VASP relaxed 13 defect structures with PBEsol, and then, with r²SCAN+rVV10, the best at each charge that the defect held. A relaxation stops, often at its first step in the second functional, once it is predicted to gain under 4 meV more in the first or 8 meV in the second, and that gain is counted. One that runs out of steps may have up to 50 meV left. The size correction (after Kumagai and Oba) uses a static permittivity of 6.6 to 10.7 by axis. Of three sites it is on the one that is lowest at a charge of −1, by 0.51 and 0.59 eV in PBEsol. Its other charges were started only there, and on another site its levels may differ. Of the five sites that Br has, only three were calculated.", "VASP then ran HSE06 on four of the defect's structures and on the perfect cell, with the atoms held. Those are the states that were stable in r²SCAN or might become so, and the hybrid hasn't tested any other charge. The valence-band top is the perfect cell's highest level, moved by r²SCAN's step from its k-point to the true top, and the gap of 2.7 eV is HSE06's by our DFT code.", "Its levels in HSE06 aren't settled, since not every run finished soundly.", "Counting from the valence-band top, the study from r²SCAN+rVV10's energies, in the same gap, has (+1/0) unsettled at 0.39 eV; (0/−1) at 1.16 eV. That study's energy at a charge of 0 isn't plain r²SCAN's, whose self-interaction tends to spread a carrier. The trapped hole's energy is taken from its orbital, as calculated in the same structure without that carrier.", "These further numbers aren't settled. By HSE06's own states, at +1, 0 and −1, the metastable (0/−1) lies 0.82 eV above the valence-band top, and (+1/−1) lies 0.88 eV above the valence-band top."]}, "run_times": {"this_property": ["Our DFT code, r²SCAN single point (24 atoms, 12 k-points): 10 s on 4 vCPUs (Intel Xeon).", "Our DFT code, r²SCAN single point (24 atoms, 60 k-points): 14 s on 16 vCPUs (Intel Xeon).", "Our DFT code, r²SCAN single point with band energies, 4 runs (24 atoms): from 10 s (45 k-points, bands at 4 k-points) to 16 s (12 k-points, bands at 55 k-points) on 16 vCPUs, summing to 54 s.", "Our DFT code, HSE06 single point with band energies (24 atoms, 12 k-points, bands at 3 k-points): 2.4 min on 32 vCPUs (Intel Xeon).", "Our DFT code, r²SCAN DFPT Γ-point phonons, permittivity and Born charges with their ground state (24 atoms, 24 k-points, further k-points of its own for the field's response): 94 s on 16 vCPUs (AMD EPYC).", "pydefect, finite-size charge corrections, 20 runs: 2 to 3 s each on 4 vCPUs, summing to 43 s.", "Its runs, timed or not, include those on the perfect crystal, and the semilocal search for the defect's structures."]}}